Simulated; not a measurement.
{"formula": "SnSe2", "space_group": "R-3m", "property": "Bader charges", "method": {"name": "r²SCAN+rVV10, with Bader's analysis of the density", "program": "our DFT code", "known_error": "In our tests on over 100 crystals, our DFT code's and VASP's mean charges of an element differed by 0.01 e in the median, and by about 0.3 e at most, in perchlorates, where our DFT code's match a calculation with all the electrons."}, "notes": ["A Bader charge is not an oxidation state: in a salt it's usually smaller, and in an alloy it also counts how the atoms share the space.", "Our own script averages the atoms' charges, and gives any maximum of the density on a bond between two like atoms of a non-metal or metalloid to those atoms.", "The values leave out spin–orbit coupling."], "caution": "The crystal's structure or ground state is in some doubt; see the notes after the results.", "values": {"mean_charges_e": {"Sn": 1.38, "Se": -0.69}, "mean_basin_volumes_Å3": {"Sn": 16.6, "Se": 31.9}}, "structure": {"cell": {"a": 3.824, "c": 19.029}, "sites": [["Sn", "3a", 0, 0, 0], ["Se", "6c", 0, 0, 0.2506]], "relaxed_in": "r²SCAN+rVV10", "starting_structure": "a calculated one from the Alexandria database"}, "ground_state": {"method": "r²SCAN+rVV10", "program": "our DFT code", "energy_above_hull_meV_per_atom": 6, "magnetic_order": "none"}, "notes_on_the_results": {"notes": ["The remaining notes are on the crystal's structure and ground state.", "The crystal's relaxation began in space group C2/m with 3 atoms in the primitive cell, and ended within 0.03 Å of the higher symmetry of space group R-3m.", "The crystal lies 6 meV per atom above another structure of this formula, a measured one (COD 1548807) in space group P-3m1.", "At its size, the gap in r²SCAN+rVV10 is typically 20 to 40% too narrow, by our tests, and can be under half the real one."]}, "run_times": {"this_property": ["Our DFT code, r²SCAN+rVV10 single point with Bader charges (3 atoms, 500 k-points): 6 s on 4 vCPUs (AMD EPYC)."]}}